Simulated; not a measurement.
{"formula": "CaSe", "space_group": "Fm-3m", "property": "a calculation that gave no result", "of": "the optical frequencies, with the atoms that move in each", "method": {"name": "lattice dynamics at Γ, starting from the crystal as relaxed in r²SCAN-L", "program": "VASP 6.6.1", "in_general": "The harmonic frequencies at the zone centre of the primitive cell are calculated in the ground state's own method and magnetic order, for a metal or an insulator. They leave out the longitudinal shift, anharmonicity and the rest of the zone, so they can't show that a crystal is stable. Against 15 or more crystals' measurements, r²SCAN's and HSE06's highest frequency was typically 2 or 3% off, more if soft. Our DFT code gives the force constants, or VASP the forces on displaced atoms, from which our own scripts take them. The scripts impose the crystal's symmetry and the acoustic sum rule, and find the modes."}, "notes": ["Its times may leave out other runs that it had begun."], "structure": {"cell": {"a": 5.91}, "sites": [["Ca", "4a", 0, 0, 0], ["Se", "4b", 0.5, 0.5, 0.5]], "relaxed_in": "r²SCAN-L", "starting_structure": "a measured one from the Crystallography Open Database"}, "notes_on_the_results": {"notes": ["The electrons did not reach self-consistency in VASP."]}, "run_times": {"this_calculation": ["VASP, r²SCAN-L forces in one displaced cell for Γ phonons (2 atoms, 6×6×6 k-mesh): 22 s on 16 vCPUs (Intel Xeon).", "VASP, r²SCAN-L forces in one displaced cell for Γ phonons, with its SCF unconverged (2 atoms, 6×6×6 k-mesh): 2.4 min on 16 vCPUs (AMD EPYC).", "Together these used 45 vCPU-minutes."]}}